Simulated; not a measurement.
{"formula": "Sc4O", "space_group": "Pm-3m", "property": "optical response and colour of a metal", "method": {"name": "r²SCAN", "program": "dft", "known_error": "In our tests on 21 metals, its reflectance near 633 nm missed the measured one by 4 percentage points in the median, but by 19 to 28 in copper, TiN and AuAl₂, and in an earlier test by 38 in VN."}, "notes": ["The spectrum is that of independent particles, without local fields or spin–orbit coupling. The free electrons' damping isn't calculated, but taken as 0.1 eV. The transitions between bands are smeared by 0.1 eV, and their lifetimes, which would smooth peaks and dips, are left out.", "A reflectance is a flat surface's at normal incidence, and the colour is that of its mirror reflection in daylight. They and ε are means over polarisations. The film is free-standing and has that mean ε, and the sunlight is AM1.5G. The sphere is far smaller than the wavelength, and a value for a range is a mean over photon energy. The dip is the lowest clear local minimum from 390 to 750 nm, and its place is only rough.", "These are the figures of the magnetic order that is given, and can change much with that order. The plasma energy and colour can be far off if the moments are false.", "The lowest plasmon is taken as the first energy at which ε₁ rises through zero with an ε₂ under 2, or under 5 if that zero is sharp. The strongest peak of energy loss can lie far higher.", "The remaining notes are on the crystal's structure and ground state.", "r²SCAN can give a metal moments that are too large, or that the real one lacks, and can choose the wrong order."], "caution": "The crystal's structure or ground state is in some doubt; see the notes after the results.", "structure": {"cell": {"a": 4.568}, "sites": [["Sc", "1a", 0, 0, 0], ["Sc", "3c", 0, 0.5, 0.5], ["O", "1b", 0.5, 0.5, 0.5]], "relaxed_in": "r²SCAN", "starting_structure": "a calculated one from the Alexandria database"}, "values": {"unscreened_plasma_energy_of_free_electrons_eV": 2.79, "lowest_plasmon_eV": 7.86, "interband_onset_eV": null, "reflectance_percent": {"450 nm": 40, "550 nm": 49, "633 nm": 52, "650 nm": 51}, "permittivity_at_633_nm": {"ε1": -1.3, "ε2": 16}, "dip_in_reflectance": {"wavelength_nm": 390, "reflectance_percent": 36}, "interband_ε2": {"0.5 eV": 26, "0.75 eV": 32, "1 eV": 24, "1.25 eV": 21, "1.5 eV": 19, "2 eV": 15, "3 eV": 7.9, "5 eV": 4.3}, "plasmonic_quality_−ε1/ε2_at_633_nm": 0.08, "colour_CIELAB": {"L*": 75, "a*": -1, "b*": 8, "C*": 8}, "sunlight_absorbed_by_an_opaque_piece_percent": 49, "daylight_through_a_10_nm_film_percent": 34, "absorption_of_a_small_sphere_in_water_um2_per_um3": {"400 to 700 nm": 24, "700 to 1350 nm": 6.9}, "mean_interband_ε2_from_800_to_2500_nm": 25}, "ground_state": {"method": "r²SCAN", "program": "dft", "energy_above_hull_meV_per_atom": 88, "magnetic_order": "ferromagnetic"}, "notes_on_the_results": {"notes": ["The mean ε₁ first rises through zero at 0.46 eV, but with an ε₂ of 32 that is too damped to count as a plasmon. The lowest zero that is sharp, or has little loss, is the plasmon at 7.86 eV.", "Up to 8 eV, the mean ε₂ of the transitions between bands has a local peak of 33 at 0.7 eV. It is already over 1 at 0.3 eV, the lowest energy that is looked at, so no onset is given. A clear window, in which it stays under 1 just above the plasmon, is looked for only where the plasmon lies under 5 eV.", "The absorption of a small sphere of it in water has no strong, clear peak between 0.5 and 5 eV, but rises to 94 μm² per μm³ by 5 eV. The sphere's plasmon needs ε₁ near −3.5 and a small ε₂.", "The remaining notes are on the crystal's structure and ground state.", "Another structure of this formula, one from Alexandria in space group Cmce, lies 68 meV per atom below the crystal."]}, "run_times": {"this_property": ["r²SCAN single point with independent-particle optics (5 atoms, 1,024 k-points, 77 bands, k·p interpolation between the k-points, spin-polarised): 29 s on 4 vCPUs (AMD EPYC)."]}}